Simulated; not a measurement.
{"formula": "RhPt4Cu3", "space_group": "I4/mmm", "property": "relaxed structure and formation energy", "method": {"name": "r²SCAN", "program": "dft", "known_error": "On alloys and other crystals with few anions or none in our tests, it missed measured formation enthalpies by 0.05 eV per atom and volumes by 1.5% on average. Its competing phases and elements may have used any of our builds. Put on one zero, their energies agreed within 0.13 meV per atom in nine of ten, but about one magnetic run in fifty ended in another state."}, "notes": ["A learned potential took the relaxation's first steps, and DFT finished it. No distortion of lower symmetry was looked for, except any that an order of spins or orbitals brings, so the crystal may be unstable against one.", "The values with spin–orbit coupling rest on a further run, with no atom moved. All the others leave it out.", "The hull is built from a list of measured and predicted phases of these elements, in the same method. Most of those were relaxed by a learned potential and then loosely by DFT, which in a few left the potential's cell as it was.", "In our tests the cohesive energies of 22 transition metals missed by 0.4 eV per atom on average, and a compound carries its elements' errors in proportion.", "The states at the Fermi level are averaged over about 0.1 eV.", "A label such as Cu1 counts that element's sites, in the structure's order.", "The formation energy is relative to fcc Rh, fcc Pt and fcc Cu.", "Our list of phases has no other structure of this formula, so none was compared."], "values": {"formation_energy_eV_per_atom": -0.133, "energy_above_hull_meV_per_atom": 20, "cohesive_energy_eV_per_atom": 5.11, "band_gap_eV": 0.0, "states_at_fermi_level_per_eV_per_atom": 0.58, "unenhanced_sommerfeld_coefficient_mJ_per_K2_per_mol_of_atoms": 1.36, "density_g_per_cm3": 16.21, "volume_Å3_per_atom": 13.75, "magnetic_order": "none", "formation_energy_with_spin_orbit_eV_per_atom": -0.124, "band_gap_with_spin_orbit_eV": 0.0, "states_at_fermi_level_with_spin_orbit_per_eV_per_atom": 0.6, "dimensions_of_bonding": 3, "is_polar": false, "nearest_neighbours_Å": {"Pt–Cu": 2.66, "Rh–Pt": 2.69}, "neighbours": {"Rh": "8 Pt at 2.69 Å and 4 Cu at 2.71 Å [cuboctahedron]", "Pt": "6 Cu (4 at 2.66 and 2 at 2.69 Å), 2 Rh at 2.69 Å and 4 Pt at 2.71 Å [cuboctahedron]", "Cu1": "8 Pt at 2.69 Å and 4 Rh at 2.71 Å [cuboctahedron]", "Cu2": "8 Pt at 2.66 Å and 4 Cu at 2.71 Å [cuboctahedron]"}, "shortest_distances_of_other_pairs_Å": {"Rh–Rh": 3.84}, "lowest_mixture_of_other_formulas": [{"formula": "PtCu", "space_group": "R-3m", "share_of_atoms": 0.5, "formation_energy_eV_per_atom": -0.184, "structure_is_from": "the Materials Project"}, {"formula": "RhPt2Cu", "space_group": "Cmmm", "share_of_atoms": 0.5, "formation_energy_eV_per_atom": -0.12, "structure_is_from": "Alexandria"}], "energy_above_that_mixture_meV_per_atom": 20}, "structure": {"cell": {"a": 3.838, "c": 14.938}, "sites": [["Rh", "2a", 0, 0, 0], ["Pt", "8g", 0, 0.5, 0.1265], ["Cu", "2b", 0, 0, 0.5], ["Cu", "4e", 0, 0, 0.25]], "relaxed_in": "r²SCAN", "before_relaxation": {"source": "a calculated one from the Alexandria database", "space_group": "I4/mmm", "cell": {"a": 3.868, "c": 15.184}, "sites": [["Rh", "2a", 0, 0, 0], ["Pt", "8g", 0, 0.5, 0.1264], ["Cu", "2b", 0, 0, 0.5], ["Cu", "4e", 0, 0, 0.25]]}}, "notes_on_the_results": {"notes": ["No lower state came from starting with parallel or opposed spins."]}, "run_times": {"relaxation_and_ground_state": ["The learned potential PET-MAD, first guess at the structure, which DFT may not use (8 atoms): 16 s on 4 vCPUs (AMD EPYC).", "r²SCAN single point, 9 runs: from 7 s (8 atoms, 392 k-points, light settings) to 25 s (16 atoms, 196 k-points, spin-polarised, light settings) on 4 vCPUs (AMD EPYC), summing to 1.8 min.", "r²SCAN single point, 2 runs (16 atoms, spin-polarised, light settings): 13 s (200 k-points) and 25 s (288 k-points) on 16 vCPUs (AMD EPYC).", "r²SCAN relaxation (8 atoms, 400 k-points, 6 steps): 17 s on 4 vCPUs (AMD EPYC).", "r²SCAN single point with band energies (8 atoms, 400 k-points, bands at 172 k-points): 23 s on 4 vCPUs (AMD EPYC).", "r²SCAN single point with density of states (8 atoms, 243 k-points, 1,944-point k-mesh for the density of states): 22 s on 4 vCPUs (AMD EPYC).", "r²SCAN+SOC single point with density of states (8 atoms, 243 k-points, 1,944-point k-mesh for the density of states): 21 s on 16 vCPUs (AMD EPYC).", "Together these used 28 vCPU-minutes."]}}